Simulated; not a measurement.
{"property": "binding energies and charge levels of a defect pair", "host": "bulk 2H-WSe₂", "formula": "WSe2", "space_group": "P6_3/mmc", "defect": "Ta on a site of W next to an interstitial H", "symbol": "Ta_W–H_i", "method": "The defects' values and the gaps are calculated by DFT, and not measured. The main ones are the hybrid HSE06's, with r²SCAN's beside them where those were obtained. The program is the DFT code, a plane-wave PAW code, at 420 eV, with one mean-value k-point in each supercell. In every functional the cell is held at the measured lattice, and the host's sites and the distances between them are r²SCAN's. At each charge r²SCAN relaxed many starts in the small cell (sites, bonds made or broken, spins and random moves), and the best of those in the main cell. HSE06 then relaxed the best few at the charges that might be stable, with further starts where a carrier might settle on one atom. Charged cells have Kumagai and Oba's correction (Phys. Rev. B 89, 195205), by our own code, with the static permittivity. Band edges are the perfect crystal's in the same functional, a hybrid's from a coarse mesh plus r²SCAN's change to a fine one, and they aren't shifted to the measured gap. As a check of the size, r²SCAN's lowest structures were relaxed again in the large cell. There is no spin–orbit coupling, dispersion term or vibrational energy. Each run's spin is collinear and fixed. Open shells with no net spin were tried only on dangling bonds in a covalent crystal, or where some moments had turned over by themselves. Holes on separate anions were mostly tried only with parallel spins, so their net spin is undecided.", "known_error": "Against 60 measured levels of pairs, most of them in Si and none a deep one in an oxide, this method's HSE06 missed by 0.09 eV on average and by at most 0.42, so close levels or spins may be in the wrong order, and 14 of the 60 came out metastable or at or beyond a band's edge. Against 18 measured binding energies HSE06 missed by 0.21 eV on average and by at most 0.74, nearly always binding too strongly. Other functionals' values weren't checked against measurements. Levels in wide-gap oxides and nitrides are probably less sure, since they move with the share of exact exchange. The large cell moved about 95% of r²SCAN's levels and bindings by 0.09 eV or less, though it tends to move a layered host's further. Searching 61 defects again, with three times the random moves, found a lower state in HSE06 for 5 of them, by 0.2 to 0.5 eV, and at 7 of 183 stable charges.", "definitions": "The two parts are nearest neighbours of their kinds of site, and an interstitial lies beside its partner or on an atom beside it. A binding energy is the separate parts' energy less the pair's, so it's positive where they attract. At a fixed charge the parts share it in the cheapest way that their counted states allow, which may leave a hole (h⁺) or an electron (e⁻) to the crystal. At a given Fermi level each has its own stable charge, and electrons come and go at that level. A neutral defect is the lowest of its neutral state and its charged ones with their carriers given to the crystal, at the band's edge or self-trapped. Each charge has the lowest sites, shape and spin that were found for it, so a level may join states on unlike sites. Levels are thermodynamic. Stable charges, structures and unlabelled values are HSE06's. A level at or just beyond an edge is of a localised state, and may lie inside the real gap, above all where HSE06's is too narrow. Another functional's values are for the same charges, from its own valence band, and may lie outside its own gap. They're left out where no such state was obtained in it, or its lowest isn't counted. A state isn't counted if a carrier has over 30% of its weight spread on the far half of the atoms, so shallow, hydrogen-like levels are missing, and such a donor or acceptor shows as charged across the gap. Nor is one in which the host breaks down at an extreme charge, by joining its anions with more holes than the parts bring or by further atoms leaving their sites, though most that have a milder charge's shape do count, as do most pairs with v_O at +2. Such states weren't searched in full. A state's energy is its cell's less the perfect cell's, with its electrons exchanged at the valence band's top and no reservoir for its atoms. Its nearest atoms are in Å from its middle. An atom's moment is the spin in its share of the cell, which can be a neighbour's dangling bond's. A small v is a vacancy.", "notes_with_values_in_HSE06_unless_they_name_another_method": ["Some of these results are doubtful; see the notes after them."], "band_gap_eV": {"HSE06": 1.45, "r2SCAN": 1.1}, "binding_energies": {"at_fixed_charge": [{"reaction": "Ta_W(-1) + H_i(+1) → Ta_W–H_i(0)", "binding_eV": {"HSE06": 0.68, "r2SCAN": 0.67, "r2SCAN_in_the_large_cell": 0.63}}], "by_fermi_level_in_HSE06": [{"fermi_level": "the valence band's top", "reaction": "Ta_W(-1) + H_i(+1) → Ta_W–H_i(0)", "binding_eV": {"HSE06": 0.68}}, {"fermi_level": "mid-gap", "reaction": "Ta_W(-1) + H_i(+1) → Ta_W–H_i(0)", "binding_eV": {"HSE06": 0.68}}, {"fermi_level": "the conduction band's bottom", "reaction": "Ta_W(-1) + H_i(0) → Ta_W–H_i(0) + e⁻", "binding_eV": {"HSE06": 0.41}}], "between_neutral_defects_in_HSE06": {"binding_eV": {"HSE06": 1.86}, "with_their_carriers_in_the_crystal": ["Ta_W(-1)"]}}, "stable_charges_in_HSE06": [0], "charge_transition_levels": [], "parts_alone": {"Ta_W": {"stable_charges_in_HSE06": [-1], "charge_transition_levels": []}, "H_i": {"stable_charges_in_HSE06": [1, 0], "charge_transition_levels": [{"transition": "(+1/0)", "above_valence_band_eV": {"HSE06": 1.18, "r2SCAN": 0.99, "r2SCAN_in_the_large_cell": 1.02}, "below_conduction_band_in_HSE06_eV": 0.27}]}}, "states": [{"method": "HSE06", "charge": 0, "stable_for_fermi_levels_eV": [0.0, 1.45], "net_spin_μB": 0, "structure": "One Ta lies on a 6-fold site of W, with 1 H at 1.99 Å, 6 Se at 2.54 to 2.58 Å and 2 W at 3.27 Å. One H lies between the sites, with 2 W at 1.89 Å and 1 Ta at 1.99 Å. Those two atoms are 1.99 Å apart.", "energy_eV": {"HSE06": 436.054}, "of_which_Kumagai_Oba_correction_eV": 0, "nearest_atoms": ["Ta 0.86 0.50 0.00", "H -0.86 -0.50 0.00", "W -2.47 0.49 0.00", "W -0.81 -2.39 0.00", "Se -2.48 -1.43 1.67", "Se -2.48 -1.43 -1.67", "Se 2.51 1.45 -1.68", "Se 2.51 1.45 1.68", "Se 0.85 -1.46 1.69", "Se -0.84 1.47 1.69", "Se 0.85 -1.46 -1.69", "Se -0.84 1.47 -1.69", "W 4.13 0.48 0.00", "W 2.48 3.34 0.00", "W 2.49 -2.37 0.00", "W -0.81 3.35 0.00"], "next_state_found": {"method": "HSE06", "higher_by_eV": {"HSE06": 0.25}, "net_spin_μB": 0, "structure": "One Ta lies on a 6-fold site of W, with 6 Se at 2.55 Å. One H lies between the sites, with 3 W at 1.90 to 1.92 Å. Those two atoms are 3.81 Å apart."}}, {"method": "HSE06", "charge": -1, "stable_for_fermi_levels_eV": null, "net_spin_μB": 1, "structure": "One Ta lies on a 6-fold site of W, with 6 Se at 2.55 to 2.58 Å and 1 H at 3.29 Å. One H lies between the sites, with 1 Se at 1.58 Å. Those two atoms are 3.29 Å apart. Its largest moments, in μB, are 0.53 on W and 0.21 on H.", "energy_eV": {"HSE06": 438.494}, "of_which_Kumagai_Oba_correction_eV": 0.122}], "search": {"charges_tried": [-2, -1, 0, 1, 2], "r2SCAN_relaxations_in_the_small_cell": 274, "r2SCAN_relaxations_in_the_main_cell": 20, "HSE06_relaxations": 3}, "host_crystal": {"lattice": "measured (Schutte et al., Journal of Solid State Chemistry, 1987, doi:10.1016/0022-4596(87)90057-0), with the atoms relaxed in r²SCAN", "primitive_cell_Å": ["3.2820 0.0000 0.0000", "-1.6410 2.8423 0.0000", "0.0000 0.0000 12.9600"], "atoms_Å": ["W 0.0000 1.8949 3.2400", "W 1.6410 0.9474 9.7200", "Se 0.0000 1.8949 8.0526", "Se 1.6410 0.9474 4.9074", "Se 1.6410 0.9474 1.5726", "Se 0.0000 1.8949 11.3874"], "static_permittivity_in_r2SCAN_xx_yy_zz": [14.7, 14.7, 6.8], "supercells": {"small": {"atoms": 72, "nearest_image_Å": 11.4}, "main": {"atoms": 120, "nearest_image_Å": 13.1, "matrix": [[0, -4, 0], [1, 0, 1], [-5, -3, 0]], "k_point": [0.23, 0.27, 0.25]}, "large": {"atoms": 240, "nearest_image_Å": 18.3}}}, "notes_on_the_results": {"notes_with_values_in_HSE06_unless_they_name_another_method": ["Ta_W(0) has a state whose carrier is too diffuse for this cell (31% of it is on the far half of the atoms), which isn't counted. As the cell gives it, it would be stable by up to 0.09 eV, so a level near that band may be missing."]}, "run_times": ["search of many r²SCAN relaxations, four at a time, in the small cell, 9 runs (72 to 73 atoms): 1,721 to 3,464 s each on 16 vCPUs (AMD EPYC).", "r²SCAN relaxation, in the main cell, 21 runs: 88 to 374 s each on 8 vCPUs (AMD EPYC, Intel Xeon).", "HSE06 band edges, in the primitive cell (6 atoms): 15 s on 32 vCPUs (AMD EPYC).", "r²SCAN band edges, in the primitive cell, 2 runs (6 atoms): 6 to 10 s each on 32 vCPUs (AMD EPYC).", "HSE06 relaxation, in the main cell, 4 runs: 8 to 20 s each on one H100.", "r²SCAN relaxation, in the large cell, 2 runs: 6 to 8 s each on one H100."]}